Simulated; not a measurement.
{"formula": "Tl2RhF6", "space_group": "P-3m1", "property": "relaxed structure and formation energy", "method": {"name": "r²SCAN", "program": "our DFT code", "known_error": "On oxides and halides in our tests, it missed measured formation enthalpies by 0.07 eV per atom and volumes by 1% on average. Its competing phases and elements may have used any of our builds. Put on one zero, their energies agreed within 0.13 meV per atom in nine of ten, but about one magnetic run in fifty ended in another state."}, "notes": ["A learned potential took the relaxation's first steps, and DFT finished it. No distortion of lower symmetry was looked for, except any that an order of spins or orbitals brings, so the crystal may be unstable against one.", "The values with spin–orbit coupling rest on a further run, with no atom moved and the spins started along c. All the others leave it out. In our tests on six compounds, our DFT code and VASP differed by 0.01 eV per atom on average in the coupling's effect on the formation energy.", "The hull is built from a list of measured and predicted phases of these elements, in the same method. Most of those were relaxed by a learned potential and then loosely by DFT, which in a few left the potential's cell as it was.", "In our tests the cohesive energies of 22 transition metals missed by 0.4 eV per atom on average, and a compound carries its elements' errors in proportion.", "Without spin–orbit coupling, which lowers free atoms of Tl, Pb, Bi and Po, the cohesive energy is too high.", "The formation energy is relative to hcp Tl, fcc Rh and F₂ molecules.", "Our list of phases has no other structure of this formula, so none was compared.", "Its gap is called direct or indirect in the zone of the magnetic cell, which is twice as large as the crystal's primitive cell and folds its bands.", "With spin–orbit coupling a gap in r²SCAN is usually too narrow, so it needn't be nearer the real one than the gap without.", "The magnetic orders were compared without spin–orbit coupling, which is strong on Rh, and can change which is lowest.", "r²SCAN can choose the wrong magnetic order, or give one to a crystal that really has none."], "caution": "Some of these results are doubtful; see the notes after them.", "values": {"formation_energy_eV_per_atom": -1.929, "energy_above_hull_meV_per_atom": 10, "cohesive_energy_eV_per_atom": 3.58, "band_gap_eV": 0.32, "gap_is_direct": false, "least_direct_gap_eV": 0.38, "density_g_per_cm3": 7.18, "volume_Å3_per_atom": 16.08, "magnetic_order": "antiferromagnetic", "kind_of_order_is_decided_in_this_method": true, "net_moment_μB_per_formula_unit": 0.0, "formation_energy_with_spin_orbit_eV_per_atom": -1.883, "band_gap_with_spin_orbit_eV": 0.0, "dimensions_of_bonding": 3, "is_polar": false, "nearest_neighbours_Å": {"Rh–F": 1.92, "Tl–F": 2.93}, "neighbours": {"Tl": "12 F (3 at 2.93, 6 at 2.98 and 3 at 3.07 Å) [TlF₁₂ anticuboctahedron]", "Rh": "6 F at 1.92 Å [RhF₆ octahedron]", "F": "1 Rh at 1.92 Å and 4 Tl (1 at 2.93, 2 at 2.98 and 1 at 3.07 Å)"}, "shortest_distances_of_other_pairs_Å": {"Tl–Rh": 3.7, "Tl–Tl": 3.94}, "lowest_mixture_of_other_formulas": [{"formula": "Tl2RhF7", "space_group": "P2_1/c", "share_of_atoms": 0.556, "formation_energy_eV_per_atom": -1.955, "structure_is_by_analogy": true}, {"formula": "Tl3RhF6", "space_group": "C2/m", "share_of_atoms": 0.278, "formation_energy_eV_per_atom": -1.935, "structure_is_by_analogy": true}, {"formula": "TlRhF4", "space_group": "C2/c", "share_of_atoms": 0.167, "formation_energy_eV_per_atom": -1.897, "structure_is_from": "OQMD"}], "energy_above_that_mixture_meV_per_atom": 10}, "structure": {"cell": {"a": 5.925, "c": 4.761}, "sites": [["Tl", "2d", "1/3", "2/3", 0.295], ["Rh", "1a", 0, 0, 0], ["F", "6i", 0.1563, 0.8437, 0.7765]], "relaxed_in": "r²SCAN", "before_relaxation": {"source": "a calculated one from the Open Quantum Materials Database", "space_group": "P-3m1", "cell": {"a": 5.743, "c": 4.616}, "sites": [["Tl", "2d", "1/3", "2/3", 0.2873], ["Rh", "1a", 0, 0, 0], ["F", "6i", 0.1647, 0.8353, 0.7698]]}}, "notes_on_the_results": {"notes": ["Through its 12 F, Tl shares faces with 8 Tl and 3 Rh, and corners with 6 Tl and 3 Rh. Through its 6 F, Rh shares faces with 6 Tl, and corners with 6 Tl.", "The relaxed crystal is itself among the listed phases, one from OQMD.", "With spin–orbit coupling it has no gap, as the valence and conduction bands overlap by at least 0.13 eV.", "Without a U, the gap in r²SCAN of a compound with moments on an open d shell can be several times too narrow."]}, "run_times": {"relaxation_and_ground_state": ["The learned potential PET-MAD, first guess at the structure, which DFT may not use (9 atoms): 11 s on 4 vCPUs (AMD EPYC).", "Our DFT code, r²SCAN single point, 6 runs: from 8 s (9 atoms, 150 k-points, light settings) to 25 s (9 atoms, 384 k-points, spin-polarised) on 4 vCPUs (Intel Xeon), summing to 85 s.", "Our DFT code, r²SCAN single point, 2 runs (18 atoms, 72 k-points, spin-polarised, light settings): 8 to 10 s each on 16 vCPUs (Intel Xeon).", "Our DFT code, r²SCAN relaxation, 3 runs (spin-polarised): from 12 s (9 atoms, 384 k-points, 2 steps) to 13 s (18 atoms, 192 k-points, 2 steps) on 16 vCPUs (Intel Xeon), summing to 38 s.", "Our DFT code, r²SCAN single point with band energies, 3 runs (18 atoms, spin-polarised): from 8 s (75 k-points, bands at 10 k-points) to 20 s (192 k-points, bands at 68 k-points) on 16 vCPUs (Intel Xeon), summing to 40 s.", "Our DFT code, r²SCAN+SOC single point with band energies (18 atoms, 75 k-points, bands at 10 k-points): 31 s on 16 vCPUs (Intel Xeon).", "Together these used 40 vCPU-minutes."]}}